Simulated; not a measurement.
{"property": "hyperfine couplings of a paramagnetic defect, as ESR and ENDOR would see them", "host": "bixbyite In₂O₃", "formula": "In2O3", "defect": "F on a site of O next to an interstitial F", "symbol": "F_O–F_i", "charge": 1, "spin_S": "1/2", "method": "Every coupling is calculated by DFT, and not measured, in the plane-wave PAW program VASP 6.6.1 (a patched build), with the tensors as in Szász, Hornos, Marsman and Gali (Phys. Rev. B 88, 075202). Each is under its method's name: the screened hybrid HSE06; DD-PBE0, an unscreened hybrid with a share of 1/ε∞ = 0.232 of exact exchange (with ε∞ from r²SCAN in our DFT code); the meta-GGA r²SCAN; or the GGA PBEsol. With less exact exchange a trapped carrier tends to spread further. The cell has 160 sites, on r²SCAN's lattice from our DFT code, with the Γ point alone, a cutoff of 400 eV and the PAW files F, In_d and O. The starting structure and the spin came from an earlier search over sites, shapes and spins, in r²SCAN and HSE06 in our DFT code. HSE06 relaxed it at that spin, aiming at forces under 0.05 eV/Å. Each method was then made self-consistent at that one structure and spin, from HSE06's orbitals. The contact term includes VASP's perturbative term for the core's polarisation at F and O, which VASP finds with a GGA's potential in every method. It leaves out the frozen core's polarisation at In. The calculation is scalar-relativistic, with no spin–orbit coupling, and so has no g shift and no orbital term. It has no vibrations either. Nuclear spins, moments and abundances are from EasySpin's table, after Stone (IAEA INDC(NDS)-0658 and 0650).", "lab_check": "For nuclei other than transition-metal guests' own, the method passed its check against 73 measured couplings of 45 centres: HSE06's median error in a coupling's size was 7%, with 65 within 30%. DD-PBE0's was 7%, r²SCAN's 10% and PBEsol's 19%. HSE06's median error in 16 measured quadrupole couplings' sizes was 8%, and 58 of 71 centres had the point group of their source's model. Signs weren't checked, and many of the measured values were read from abstracts or from others' tables. Another 8 measured centres have no finished calculation.", "known_error": "In tests in HSE06 on a few centres, the largest coupling of the atom with the most spin changed by up to 7% in a cell twice as large (5 centres, in SiC, AlN, Si₃N₄ and HfO₂), by up to 3% with a higher cutoff and finer grids (9 centres), and by under 1% when relaxed further (10). In the first two of those tests, weaker couplings changed by up to 11% and 6%. All of those were at the Γ point. For five more centres in smaller cells of InGaZnO₄, In₂O₃ and ZnO, three of them at a mean-value point, the higher cutoff and finer grids changed none by over 4%. In narrower gaps the spin reaches further, and the errors are larger: for Se⁺ in Si, in PBEsol, 512 sites on a mesh changed the nearest Si's coupling by about 20%, and a weaker one by over a factor of two. Each PAW file was tested on a few small radicals or free ions, against all-electron X2C in PySCF in the same functional, with the coupling's operator by our own code. Each isotope below has VASP's error in a for the worst test with s-like spin, and for the worst with pure p or d spin, whose a comes from polarisation alone, where there was such a test. Those errors are percentages of the all-electron HSE06 value, and a positive one lies on the side away from zero. With p or d spin, much of r²SCAN's and PBEsol's difference from HSE06 in a is this error in the core's treatment, so b and the atoms' spins compare the functionals more fairly. The field gradients weren't tested in that way. Quadrupole couplings of B, Zn, Ga, Ge and In may be somewhat off. Searching 61 defects again, with three times the random moves, found a lower state at 7 of their 183 stable charges (4%).", "definitions": "Couplings are for H = S·A·I, with the state's whole spin S, and include the sign of the isotope's magnetic moment. The isotropic part a is the contact term. The axial part b is half of the dipolar principal value of largest size, so an axial tensor has a + 2b along its axis and a − b across it. At g = 2, 28.0 MHz splits a line by 1 mT. Vzz is the electric field gradient's principal value of largest size, and η is |Vxx − Vyy|/|Vzz|. In the methods other than HSE06, b and Vzz are from the principal values whose axes lie nearest to HSE06's. An atom's spin is the net spin, in electrons, of all the space that is nearer to it than to any other atom, so a vacancy's is shared among its neighbours. The parts by angular momentum are those within its PAW sphere, which misses much of a diffuse orbital and can take in some of a neighbour's. Places are in Å from the defect's middle. They and the axes are in the Cartesian frame of the primitive cell below. A small v is a vacancy.", "structure_in_HSE06": {"in_words": "One F lies between the sites, with 3 In at 2.16 to 2.31 Å, 4 O at 2.39 to 2.79 Å and 1 F at 2.41 Å. One F lies 0.47 Å from a 4-fold site of O, with 3 In at 2.12 to 2.28 Å, 1 F at 2.41 Å and 2 O at 2.66 to 2.71 Å. Those two atoms are 2.41 Å apart.", "atoms_as_element_x_y_z_spin": ["F 0.59 1.05 -0.08 0.03", "F -0.59 -1.05 0.08 0.00", "In -1.23 -2.34 1.64 0.00", "In 1.45 0.05 1.63 0.00", "In -1.16 0.47 -1.42 0.00", "In 1.00 -2.25 -1.04 0.00", "In 1.65 2.87 -1.03 0.00", "O 2.81 1.54 0.66 0.50", "O 0.15 2.03 -2.32 0.00", "O 0.22 -3.54 0.56 0.00", "O 0.30 1.55 2.56 0.02", "O 0.23 -0.82 -2.50 0.00", "O -2.17 1.44 0.17 0.00", "O 0.16 3.87 0.10 0.00", "O 0.18 -1.22 2.85 0.00", "O 2.41 -1.20 0.15 0.01", "O -2.55 -3.20 0.12 0.00", "O -2.53 -1.20 -2.12 0.00", "In -1.15 2.85 1.50 0.00", "O 5.18 1.90 0.13 0.37"]}, "spin_on_all_atoms_by_element": {"HSE06": {"F": 0.03, "In": -0.03, "O": 1.0}, "DD-PBE0": {"F": 0.03, "In": -0.03, "O": 1.0}, "r²SCAN": {"F": 0.03, "In": -0.02, "O": 0.99}, "PBEsol": {"F": 0.03, "In": 0.0, "O": 0.97}}, "isotopes": {"¹⁹F": {"I": "1/2", "γ/2π_MHz/T": 40.078, "natural_abundance_percent": 100.0, "tests_on_radicals": {"with s-like spin": {"all_electron_a_in_HSE06_MHz": 999, "VASP's_error_percent": {"HSE06": -1, "r²SCAN": 7, "PBEsol": 0}}, "with pure p spin": {"all_electron_a_in_HSE06_MHz": 153, "VASP's_error_percent": {"HSE06": 32, "r²SCAN": 205, "PBEsol": 59}}, "VASP's_error_in_b_in_HSE06_percent": 1}}, "¹¹⁵In": {"I": "9/2", "γ/2π_MHz/T": 9.386, "Q_barn": 0.77, "natural_abundance_percent": 95.71, "tests_on_radicals": {"with s-like spin": {"all_electron_a_in_HSE06_MHz": 3007, "VASP's_error_percent": {"HSE06": -3, "r²SCAN": 0, "PBEsol": 1}}, "with pure p spin": {"all_electron_a_in_HSE06_MHz": -489, "VASP's_error_percent": {"HSE06": -3, "r²SCAN": 2, "PBEsol": -2}}, "VASP's_error_in_b_in_HSE06_percent": 0}}, "¹⁷O": {"I": "5/2", "γ/2π_MHz/T": -5.774, "Q_barn": -0.0256, "natural_abundance_percent": 0.038, "tests_on_radicals": {"with s-like spin": {"all_electron_a_in_HSE06_MHz": -275, "VASP's_error_percent": {"HSE06": 3, "r²SCAN": 15, "PBEsol": 6}}, "with pure p spin": {"all_electron_a_in_HSE06_MHz": -58.8, "VASP's_error_percent": {"HSE06": 5, "r²SCAN": 69, "PBEsol": 19}}, "VASP's_error_in_b_in_HSE06_percent": 2}}}, "about_the_shells": "No symmetry was imposed on the runs. The approximate point group has those of the crystal's operations that keep the nearby atoms within 0.07 Å (0.2 Å in a flexible network, if its bonds match), and the main spins and their couplings within 15%, in HSE06 or on a mesh if one was run. Spins and tensors are averaged over it, since the supercell and its k-point often have less symmetry than the defect. Where they split like nuclei by more than that, the group found is too low. A shell is the nuclei of one element that lie about as far from the defect's middle and whose principal values match within about 5% of the largest, by symmetry or by chance. Its values are their mean, and its place, neighbours and axis are those of one of them. Only the defect's own atoms, those with the most spin and the most strongly coupled are given, and none that lies nearly as close to the defect's image in the next cell. The values are for one frozen structure, whose spin can be gathered on fewer atoms than ESR finds. A real centre that hops or tunnels between like distortions shows their average, and one on another of the host's sites may differ.", "approximate_point_group": "C1", "shells": [{"nucleus": "¹⁹F", "count": 1, "role": "the defect's own", "place_Å": "0.59 1.05 -0.08", "from_the_nearest_atom_with_the_most_spin_Å": 2.39, "neighbours": "3 In at 2.16 to 2.31 Å, 1 O at 2.39 Å and 1 F at 2.41 Å", "spin_on_each_atom": {"HSE06": 0.03, "DD-PBE0": 0.031, "r²SCAN": 0.032, "PBEsol": 0.033}, "spin_in_its_sphere_in_HSE06": {"p": 0.031}, "isotropic_a_MHz": {"HSE06": 27.0, "DD-PBE0": 25.7, "r²SCAN": 24.8}, "core's_part_of_a_in_HSE06_MHz": -45.8, "axial_b_MHz": {"HSE06": 66.9, "DD-PBE0": 67.3, "r²SCAN": 68.0, "PBEsol": 65.8}, "principal_values_in_HSE06_MHz": [161, -40.5, -39.3], "axis_of_b_in_HSE06": "0.91 0.18 0.38"}, {"nucleus": "¹⁹F", "count": 1, "role": "the defect's own", "place_Å": "-0.59 -1.05 0.08", "from_the_nearest_atom_with_the_most_spin_Å": 4.31, "neighbours": "3 In at 2.12 to 2.28 Å and 1 F at 2.41 Å", "spin_on_each_atom": {"HSE06": 0.0, "DD-PBE0": 0.0, "r²SCAN": 0.0, "PBEsol": 0.0}, "isotropic_a_MHz": {"HSE06": -1.92, "DD-PBE0": -1.98, "r²SCAN": -2.16, "PBEsol": -2.32}, "core's_part_of_a_in_HSE06_MHz": -0.55, "axial_b_MHz": {"HSE06": 1.25, "DD-PBE0": 1.27, "r²SCAN": 1.31, "PBEsol": 1.32}, "principal_values_in_HSE06_MHz": [-3.48, -2.87, 0.58], "axis_of_b_in_HSE06": "0.37 0.93 -0.09"}, {"nucleus": "¹¹⁵In", "count": 1, "place_Å": "3.95 3.01 1.61", "from_the_nearest_atom_with_the_most_spin_Å": 2.09, "neighbours": "6 O at 2.09 to 2.22 Å", "spin_on_each_atom": {"HSE06": -0.008, "DD-PBE0": -0.008, "r²SCAN": -0.004, "PBEsol": 0.001}, "spin_in_its_sphere_in_HSE06": {"s": -0.011, "p": -0.01, "d": 0.008}, "isotropic_a_MHz": {"HSE06": -295, "DD-PBE0": -286, "r²SCAN": -242, "PBEsol": -160}, "axial_b_MHz": {"HSE06": 6.0, "DD-PBE0": 5.95, "r²SCAN": 4.7, "PBEsol": 4.32}, "principal_values_in_HSE06_MHz": [-307, -295, -283], "quadrupole_coupling_eQVzz/h_MHz": {"HSE06": 198, "DD-PBE0": 197, "r²SCAN": 185, "PBEsol": 188}, "η_in_HSE06": 0.8}, {"nucleus": "¹¹⁵In", "count": 1, "place_Å": "3.87 0.26 -0.72", "from_the_nearest_atom_with_the_most_spin_Å": 2.16, "neighbours": "6 O at 2.08 to 2.26 Å", "spin_on_each_atom": {"HSE06": -0.01, "DD-PBE0": -0.009, "r²SCAN": -0.007, "PBEsol": -0.004}, "spin_in_its_sphere_in_HSE06": {"s": -0.008, "p": -0.008, "d": 0.002}, "isotropic_a_MHz": {"HSE06": -191, "DD-PBE0": -184, "r²SCAN": -139, "PBEsol": -98.1}, "axial_b_MHz": {"HSE06": -5.64, "DD-PBE0": -5.44, "r²SCAN": -3.33, "PBEsol": -1.64}, "principal_values_in_HSE06_MHz": [-202, -187, -183], "axis_of_b_in_HSE06": "0.19 0.79 0.59", "quadrupole_coupling_eQVzz/h_MHz": {"HSE06": 237, "DD-PBE0": 237, "r²SCAN": 227, "PBEsol": 227}, "η_in_HSE06": 0.35}, {"nucleus": "¹¹⁵In", "count": 1, "place_Å": "6.77 2.90 -1.04", "from_the_nearest_atom_with_the_most_spin_Å": 4.52, "neighbours": "6 O at 2.11 to 2.21 Å", "spin_on_each_atom": {"HSE06": -0.001, "DD-PBE0": 0.0, "r²SCAN": 0.0, "PBEsol": 0.003}, "spin_in_its_sphere_in_HSE06": {"s": -0.007, "p": -0.002, "d": 0.009}, "isotropic_a_MHz": {"HSE06": -192, "DD-PBE0": -187, "r²SCAN": -192, "PBEsol": -130}, "axial_b_MHz": {"HSE06": 5.89, "DD-PBE0": 5.95, "r²SCAN": 4.64, "PBEsol": 4.56}, "principal_values_in_HSE06_MHz": [-199, -196, -180], "axis_of_b_in_HSE06": "0.85 0.33 -0.40", "quadrupole_coupling_eQVzz/h_MHz": {"HSE06": -134, "DD-PBE0": -133, "r²SCAN": -120, "PBEsol": -116}, "η_in_HSE06": 0.17}, {"nucleus": "¹⁷O", "count": 1, "role": "the one with the most spin in HSE06", "place_Å": "2.81 1.54 0.66", "neighbours": "4 In at 2.09 to 2.45 Å and 1 F at 2.39 Å", "spin_on_each_atom": {"HSE06": 0.497, "DD-PBE0": 0.493, "r²SCAN": 0.419, "PBEsol": 0.352}, "spin_in_its_sphere_in_HSE06": {"s": 0.008, "p": 0.431}, "isotropic_a_MHz": {"HSE06": -29.8, "DD-PBE0": -27.9, "r²SCAN": -51.7, "PBEsol": -15.1}, "core's_part_of_a_in_HSE06_MHz": 69.8, "axial_b_MHz": {"HSE06": -79.9, "DD-PBE0": -79.2, "r²SCAN": -67.4, "PBEsol": -54.7}, "principal_values_in_HSE06_MHz": [-190, 50.2, 49.8], "axis_of_b_in_HSE06": "0.99 0.10 -0.06", "quadrupole_coupling_eQVzz/h_MHz": {"HSE06": -8.78, "DD-PBE0": -8.69, "r²SCAN": -6.89, "PBEsol": -5.41}, "η_in_HSE06": 0.24}, {"nucleus": "¹¹⁵In", "count": 1, "place_Å": "1.45 0.05 1.63", "from_the_nearest_atom_with_the_most_spin_Å": 2.23, "neighbours": "5 O at 2.10 to 2.23 Å and 1 F at 2.16 Å", "spin_on_each_atom": {"HSE06": 0.001, "DD-PBE0": 0.001, "r²SCAN": 0.001, "PBEsol": 0.003}, "spin_in_its_sphere_in_HSE06": {"s": -0.006, "p": -0.002, "d": 0.008}, "isotropic_a_MHz": {"HSE06": -153, "DD-PBE0": -149, "r²SCAN": -156, "PBEsol": -107}, "axial_b_MHz": {"HSE06": 4.97, "DD-PBE0": 5.0, "r²SCAN": 4.16, "PBEsol": 4.27}, "principal_values_in_HSE06_MHz": [-159, -157, -143], "axis_of_b_in_HSE06": "0.65 0.64 -0.41", "quadrupole_coupling_eQVzz/h_MHz": {"HSE06": 244, "DD-PBE0": 243, "r²SCAN": 230, "PBEsol": 232}, "η_in_HSE06": 0.58}, {"nucleus": "¹⁷O", "count": 1, "place_Å": "5.18 1.90 0.13", "from_the_nearest_atom_with_the_most_spin_Å": 2.46, "neighbours": "4 In at 2.21 to 2.26 Å and 1 O at 2.46 Å", "spin_on_each_atom": {"HSE06": 0.373, "DD-PBE0": 0.372, "r²SCAN": 0.33, "PBEsol": 0.287}, "spin_in_its_sphere_in_HSE06": {"s": 0.007, "p": 0.33}, "isotropic_a_MHz": {"HSE06": -30.5, "DD-PBE0": -28.3, "r²SCAN": -44.3, "PBEsol": -14.7}, "core's_part_of_a_in_HSE06_MHz": 53.7, "axial_b_MHz": {"HSE06": -61.0, "DD-PBE0": -60.7, "r²SCAN": -53.6, "PBEsol": -44.9}, "principal_values_in_HSE06_MHz": [-152, 30.7, 30.2], "axis_of_b_in_HSE06": "0.99 0.03 -0.16", "quadrupole_coupling_eQVzz/h_MHz": {"HSE06": -7.26, "DD-PBE0": -7.22, "r²SCAN": -6.05, "PBEsol": -5.09}, "η_in_HSE06": 0.24}], "agreement_between_methods": {"about": "Each is against HSE06. The overlap is 1 − Σ|s − s′|/Σ(|s| + |s′|) over all atoms, and is 1 where their spins are the same. The counts and the mean are over the shells above that have a principal value of 5 MHz or more in HSE06, and the mean is of the changes' sizes, in the principal value whose axis lies nearest to that of HSE06's largest. DD-PBE0 has nearly HSE06's share of exact exchange in this host, so their agreement is little test.", "DD-PBE0": {"overlap_of_the_atoms'_spins": 0.99, "shells_with_the_same_sign_of_a": "7 of 7", "same_strongest_shell": true, "mean_change_in_the_largest_principal_value_percent": 2}, "r²SCAN": {"overlap_of_the_atoms'_spins": 0.89, "shells_with_the_same_sign_of_a": "7 of 7", "same_strongest_shell": true, "mean_change_in_the_largest_principal_value_percent": 7}, "PBEsol": {"overlap_of_the_atoms'_spins": 0.78, "shells_with_the_same_sign_of_a": "7 of 7", "same_strongest_shell": true, "mean_change_in_the_largest_principal_value_percent": 34}}, "host_crystal": {"space_group": "Ia-3", "primitive_cell_Å": ["5.0785 5.0785 5.0785", "5.0785 -5.0785 -5.0785", "-5.0785 5.0785 -5.0785"], "supercell_matrix": [[-1, 1, 0], [-1, -1, -2], [-1, -2, -1]], "nearest_image_Å": 14.4}, "run_times": ["a rough start in PBEsol or PBEsol+U, an HSE06 relaxation, and the couplings in HSE06 and then in the three other methods, in VASP (161 atoms): 8,442 s on 32 vCPUs (AMD EPYC)."]}